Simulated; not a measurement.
{"formula": "MoP5O15", "space_group": "P2_1/m", "property": "refractive index and optical absorption", "method": {"name": "r²SCAN+U+rVV10 by independent particles, moved to HSE06's gap, without excitons, local fields, phonons or spin–orbit coupling", "program": "dft", "known_error": "We have no test on magnets, and in our tests on 54 other crystals with direct gaps over 1.2 eV, it missed the refractive index measured below the gap by 3% on average."}, "notes": ["The onsets share the error of HSE06's gap. In our one test on a magnet of a 4d or 5d metal HSE06's gap was about 2 eV wider than the measured one, and in 44 magnetic insulators of 3d metals it missed by 0.7 eV on average.", "Coordinates of k are in the reciprocal axes of the conventional cell.", "The remaining notes are on the crystal's structure and ground state.", "r²SCAN+U+rVV10 can choose the wrong magnetic order, or give one to a crystal that really has none."], "caution": "Some of these results are doubtful; see the notes after them.", "structure": {"cell": {"a": 5.188, "b": 13.663, "c": 8.725, "beta": 104.61}, "sites": [["Mo", "2a", 0, 0, 0], ["P", "2e", 0.0311, 0.25, 0.4834], ["P", "4f", 0.1552, 0.0743, 0.6747], ["P", "4f", 0.502, 0.1421, 0.9805], ["O", "2e", 0.3089, 0.25, 0.4609], ["O", "2e", 0.4526, 0.25, 0.0311], ["O", "2e", 0.8487, 0.25, 0.3198], ["O", "4f", 0.0148, 0.5302, 0.2224], ["O", "4f", 0.0281, 0.6617, 0.4134], ["O", "4f", 0.201, 0.6259, 0.9867], ["O", "4f", 0.28, 0.012, 0.5803], ["O", "4f", 0.3581, 0.0753, 0.0667], ["O", "4f", 0.3806, 0.1411, 0.7974]], "relaxed_in": "r²SCAN+U+rVV10 (U = 2.7 eV on Mo)", "starting_structure": "a calculated one from the Alexandria database"}, "values": {"refractive_index_at_long_wavelengths": 1.7, "electronic_permittivity": 2.88, "refractive_index_at_589_nm": 1.77, "refractive_index_at_589_nm_by_polarisation": {"along b": 1.66, "at 11° from c": 1.8, "at 25° from a": 1.86}, "birefringence_at_long_wavelengths": 0.111, "birefringence_at_589_nm": 0.2, "abbe_number": null, "onset_of_direct_absorption_at_1_per_μm_eV": 1.42, "onset_above_band_gap_eV": 0.39, "onset_of_direct_absorption_at_10_per_μm_eV": 2.81, "direct_absorption_at_589_nm_per_μm": 0.51, "efficiency_of_an_ideal_solar_cell_0.5_μm_thick_by_direct_absorption_percent": 7.2}, "ground_state": {"method": "r²SCAN+U+rVV10", "program": "dft", "energy_above_hull_meV_per_atom": 112, "magnetic_order": "ferrimagnetic", "kind_of_order_is_decided_in_this_method": false}, "notes_on_the_results": {"notes": ["Every transition is moved up by 0.60 eV, which makes the least direct gap 1.03 eV, as in HSE06. That is also its band gap.", "The transition across r²SCAN+U+rVV10's least direct gap, at the zone-boundary point k = (0.5, 0, 0), is forbidden or nearly so: its Kane energy 2|p|²/m is under 0.01 eV. No transition at that point up to 3.0 eV higher has a mean Kane energy of 1 eV.", "Direct absorption that is under 1 per μm, but can still matter in a thick piece, begins at the least direct gap of 1.03 eV.", "Some polarisation reaches 1 per μm at 1.40 eV, and each has done so by 2.62 eV. But they don't all reach it at once until 3.20 eV.", "Up to 8 eV, the mean ε₂, smoothed by 0.1 eV, has 5 peaks, of which the lowest in energy and the most prominent are 1.9 at 2.9 eV, 1.4 at 3.3 eV, 0.83 at 4.4 eV and 1.1 at 7.0 eV.", "Light of 589 nm lies above the direct gap, so the index there is the real part of a complex one, which we haven't tested and which can change fast with the wavelength. The mean index rises by 0.1536 from 656 to 486 nm, for an Abbe number of 5.0, which doesn't count, since the crystal absorbs at or near those wavelengths.", "Sunlight (AM1.5G) offers 46.6 mA/cm² above the band gap of 1.03 eV, of which a film 500 nm thick on a mirror, with no reflection at its front, absorbs 11.1. With only the radiative loss of a perfect absorber with that gap, a film's efficiency would be 7.2%. That is as uncertain as the absorption near the edge.", "The shift exceeds the gap that it corrects, so the strength of the absorption near the edge is uncertain. Where that absorption is strong, the index is uncertain too, even at long wavelengths. In a magnet one shift for all transitions is crude, and those within an ion's own shell, which colour many such crystals, are missing. Local fields would lower the index and the absorption most for light polarised perpendicular to its layers. In our tests on four layered semiconductors, that index less the one within the layers was 0.2 to 0.6 too high, so a large birefringence may be half the real one, and a small one many times too small or of the wrong sign.", "HSE06 can hold up moments and open a false gap in a compound of a 4d or 5d metal that is really a metal, as many ruthenates and molybdates are.", "The remaining notes are on the crystal's structure and ground state.", "The magnetic order is undecided, since the lowest states are too close to rank with confidence.", "The gap in r²SCAN+U+rVV10 may be too narrow, but a U on Mo or W can also open a gap in a crystal that is really a metal."]}, "run_times": {"this_property": ["HSE06 single point with band energies (42 atoms, 12 k-points, bands at 6 k-points, spin-polarised): 69 s on 32 vCPUs (Intel Xeon).", "r²SCAN+U+rVV10 single point with independent-particle optics (42 atoms, 80 k-points, 40-point k-mesh for the optics, 267 bands, k·p interpolation between the k-points, spin-polarised): 2.0 min on 16 vCPUs (AMD EPYC).", "r²SCAN+U+rVV10 single point with independent-particle optics (42 atoms, 80 k-points, 1 k-point for the optics, 58 empty bands, spin-polarised): 2.6 min on 16 vCPUs (AMD EPYC).", "Together these used 1.8 vCPU-hours."]}}